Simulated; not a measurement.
{"formula": "ZnS2O6Cl2", "space_group": "P-3", "property": "spin–orbit splittings at the band edges", "method": {"name": "r²SCAN with spin–orbit coupling", "program": "dft", "known_error": "In our tests on 11 semiconductors with no atom heavier than tellurium, r²SCAN's split-off energies were typically 5% under the measured ones (in Carrier and Wei, arXiv:cond-mat/0403409), while its gaps are usually too narrow, and its spin splittings have had only one test against measurement (Sakano et al., arXiv:1205.3005)."}, "notes": ["The bands, and so the gap, were made self-consistent with spin–orbit coupling, with no atom moved.", "The crystal has an inversion, which with time reversal keeps every level twofold, so no band's spins are split.", "The remaining notes are on the crystal's structure and ground state.", "The gap in r²SCAN+rVV10 is typically 20 to 30% too narrow, by our tests."], "structure": {"cell": {"a": 4.882, "c": 9.57}, "sites": [["Zn", "1a", 0, 0, 0], ["S", "2d", "1/3", "2/3", 0.166], ["Cl", "2d", "1/3", "2/3", 0.3777], ["O", "6g", 0.0586, 0.3668, 0.1278]], "relaxed_in": "r²SCAN+rVV10", "starting_structure": "a guess, made by putting other elements into another crystal's structure, and relaxing or resizing it with learned potentials"}, "values": {"r²SCAN_gap_without_the_coupling_eV": 4.8, "r²SCAN_gap_with_the_coupling_eV": 4.8, "valence_top_at": "M", "conduction_bottom_at": "Γ", "valence_spin_splitting_meV": 0, "valence_spin_splitting_coefficient_α_eV_Å": 0, "conduction_spin_splitting_meV": 0, "conduction_spin_splitting_coefficient_α_eV_Å": 0}, "ground_state": {"method": "r²SCAN+rVV10", "program": "dft", "energy_above_hull_meV_per_atom": 0, "magnetic_order": "none"}, "notes_on_the_results": {"notes": ["Without the coupling, neither edge is a threefold level that lies clear of the other bands, so no split-off energy is given."]}, "run_times": {"this_property": ["r²SCAN single point, 2 runs (11 atoms): 6 s (75 k-points) and 11 s (243 k-points) on 4 vCPUs (AMD EPYC).", "r²SCAN single point with band energies, 3 runs (11 atoms, 75 k-points): from 7 s (bands at 17 k-points) to 11 s (bands at 71 k-points) on 4 vCPUs (AMD EPYC), summing to 25 s.", "r²SCAN+SOC single point with band energies (11 atoms, 75 k-points, with a search for the band edges over many further k-points): 6 s on 16 vCPUs (AMD EPYC).", "Together these used 4.4 vCPU-minutes."]}}